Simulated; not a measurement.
{"formula": "Mo2C", "space_group": "Pbcn", "property": "electric field gradients and quadrupole couplings", "method": {"name": "r²SCAN", "program": "dft", "known_error": "In our tests on 74 crystals, 83 quadrupole couplings of various elements lay typically 10% from the measured ones, and within 25% four times in five, though small ones can be far off."}, "notes": ["The gradients are for atoms at rest. Vzz is the tensor's principal value of largest size. A coupling is the size of eQVzz/h, for the isotope's tabulated quadrupole moment Q (Stone, IAEA, INDC(NDS)-0833, 2021)."], "caution": "Some of these results are doubtful; see the notes after them.", "structure": {"cell": {"a": 4.722, "b": 6.056, "c": 5.209}, "sites": [["Mo", "8d", 0.2455, 0.1223, 0.0794], ["C", "4c", 0, 0.3776, 0.25]], "relaxed_in": "r²SCAN", "starting_structure": "a calculated one from the Materials Project"}, "values": {"sites": {"Mo": {"Vzz_1e21_V_per_m2": -6.13, "asymmetry": 0.54, "Vzz_axis": "at 44° to its shortest bond (to C)", "isotope": "95Mo", "quadrupole_coupling_size_MHz": 3.26, "highest_NQR_line_MHz": 0.93}, "C": {"Vzz_1e21_V_per_m2": -0.25, "asymmetry": 0.59}}}, "ground_state": {"method": "r²SCAN", "program": "dft", "energy_above_hull_meV_per_atom": 0, "magnetic_order": "none"}, "notes_on_the_results": {"notes": ["By Löwdin's projections, Mo's d orbitals hold 5.11 electrons, and dxy + dx²−y² − (dxz + dyz)/2 − dz² is +0.14, with z along the axis of Vzz. These counts move charge from anions to cations, so they compare only between sites with like neighbours, and to about 0.03 electron. A positive imbalance makes Vzz more positive, but uneven p orbitals, which aren't counted, often outweigh it.", "At C, a coarser mesh of k-points may change the gradient by up to a quarter, or by 0.04 × 10²¹ V/m² where it is small."]}, "run_times": {"this_property": ["r²SCAN single point with electric field gradients (12 atoms, 1,260 k-points): 14 s on 16 vCPUs (Intel Xeon).", "r²SCAN single point with electric field gradients (12 atoms, 588 k-points): 14 s on 4 vCPUs (AMD EPYC).", "r²SCAN single point (12 atoms, 588 k-points): 17 s on 4 vCPUs (AMD EPYC).", "Together these used 5.8 vCPU-minutes."]}}